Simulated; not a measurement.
{"title": "HF splitting its H–F bond, from starts over Al and O, on bare α-Al₂O₃(1-102)", "sort": "an etchant's dissociation", "process": "chemical etching, by neutral molecules or atoms in a vacuum, with no ions, light or solvent", "equation": "the surface + HF(g) → F (on 1 Al) + H (on 1 O)", "notation": "A star marks an atom that is bound to the rest of the solid, a dot a dangling bond, and (g) one molecule or atom in the gas.", "surface": "bare α-Al₂O₃(1-102).", "molecules": ["HF, hydrogen fluoride"], "series": [{"series": "A molecule parts over two of the surface's atoms (the proton's relay: none; the surface: bare α-Al₂O₃(1-102); the atoms to which its halves are drawn: Al and O)", "what_changes": "the etchant", "here": "HF"}, {"series": "A molecule parts over two of the surface's atoms (the etchant: HF; the proton's relay: none; the atoms to which its halves are drawn: a cation and O)", "what_changes": "the surface and its site", "here": "bare α-Al₂O₃(1-102); Al and O"}, {"series": "A molecule parts over two of the surface's atoms (the etchant: HF; the proton's relay: none; the surface: bare α-Al₂O₃(1-102); the atoms to which its halves are drawn: Al and O; the earlier steps' gas: HF)", "what_changes": "the number of earlier steps on that atom", "here": "0"}], "method": {"slab": "The slab was cut from the bulk crystal, with 3 layers of five planes, of which the lowest is held. Its back is bare and relaxed. For this record DFT relaxed all but the 50 held atoms of the slab's 150 (Al₆₀O₉₀), in a periodic cell of 10.80 by 11.29 Å at 87° (1.22 nm²) that is 25 Å high. The cell's sides and the held atoms' places were set beforehand, with our DFT code, another plane-wave PAW code.", "dft": "Plane-wave PAW DFT in VASP 6.6.1, with a cutoff of 500 eV, the Γ point alone, Gaussian smearing of 0.01 eV and a dipole correction. Each gas is one molecule in a box, at the same cutoff. The PAW datasets are VASP's Al, F_GW_new, H_GW and O_GW_new, whose projectors are applied in real space on slabs. Structures were converged on r²SCAN+rVV10's own forces, to 0.03 eV/Å unless a doubt says otherwise, by our optimiser, in which a learned potential only chooses the next point. Each energy is then a single point from a fresh start, with its total moment held at a whole number. Where a closed shell on a slab had orbitals that polarise easily, or a narrow gap, a start with opposed moments was tried too, and a triplet if that won, if the gap was narrow or, in r²SCAN+rVV10, if one atom had filled and empty levels close together. A molecule with a small gap was tried at other total moments. Other methods began from r²SCAN+rVV10's moments, and on a slab kept an open shell's total. The lowest state is given, and that search can miss a lower one. The values in HSE06-D3(BJ), rev-vdW-DF2 and RPBE are such single points on r²SCAN+rVV10's structures, and not those methods' own minima or saddles. RPBE has no dispersion term, so can put a state that dispersion binds, as it does a large adsorbed molecule, far too high. Short launches in RPBE start each run, seed its spins, and print the charges of r²SCAN+rVV10's orbitals, which they then hold still. Their energies and forces, of which VASP can warn, aren't used. HSE06's exact exchange is on VASP's coarser grid (PRECFOCK = Fast), which by an estimate puts about 1% of such cases off by 0.02 to 0.05 eV, or over 10% of a small value.", "search": "Paths were searched with the potential PET-MAD (PET-MAD-S 1.6, learned from r²SCAN without spin), with D3(BJ) added. From 4 choices of reacting atoms it relaxed 80 poses with the bonds half made, tried to climb from 6 of them to saddles, and drove the bonds from 10 other starts, and found 10 paths, repeats included. The choices were of these sorts: over two bonded atoms; over two atoms that aren't bonded. One of the lowest paths was then tried in DFT. A lower path, or another reaction altogether, may exist. Any barrier between the gas and the path's start wasn't searched for in DFT. Beside those counts, a second search from 24 new starts, with another learned potential, offered DFT no further path.", "zero_point_terms": "They are harmonic, from the vibrations of 12 atoms at and around the reacting bonds, with all the others held. DFT's are from central differences of 0.03 Å, which soften the turning of an X–H, so that a free H₂'s or HF's reads up to about 200i cm⁻¹. "}, "known_errors": ["This sort of step hasn't been checked against measurements. Where 17 saddles from the same search were set against experiments, mostly for small molecules on silicon and metals, r²SCAN+rVV10's energy from the gas was off by 0.38 eV on average (70% of their mean size), and too low in 16. These checks, and any counts of repeated searches, are from calculations in our DFT code, another code. The quickest 26 of 28 steps that were searched afresh in both codes had the same sort of outcome, though in one a search found only a part of the path. Their r²SCAN+rVV10 barriers and other energies differed by a mean 0.018 eV (under 2%), and by at most 0.05 eV but for two reaction energies (0.13 and 0.28 eV), whose searches probably found different products. The other 2 weren't compared.", "In a random 44 steps with a whole barrier, a harder search from another seed moved that by a mean 0.04 eV (3%), and lowered no highest saddle by over 0.05 eV, but in two it found only a barrier 0.3 or 0.5 eV (5 or 48%) higher. Of eight with a partial or stray path, it lowered one by 1.05 eV (75% of those barriers' mean). Of 11 with no barrier, it gave a saddle in one. ", "Energies are electronic ones, extrapolated to no smearing, with no zero-point, thermal or entropy terms and no spin–orbit coupling. They hold for this slab and coverage, and the slab's size wasn't varied for this case."], "reacting_bonds": {"mechanism_searched": "The molecule's F is drawn towards Al, but may end elsewhere. Its H is drawn towards O, but may end elsewhere.", "site_and_mechanism": "over two atoms that aren't bonded", "bonds_to_break": ["F151–H152"], "pairs_that_the_search_drew_together": ["Al131–F151", "O147–H152"]}, "outcome": "No barrier was found along this path. DFT followed it downhill to the reacted state. It starts 0.31 eV below the reactants apart, with the gas's nearest atom 2.5 Å from one of the surface's.", "values": [{"quantity": "barrier from the path's start to its end", "definition": "No saddle was found, in r²SCAN+rVV10. The other methods didn't test that.", "eV": {"r²SCAN+rVV10": 0.0}}, {"quantity": "reaction energy", "definition": "The energy of the path's end less that of the reactants apart. It's negative where the step releases energy. The product is the minimum in which this path ends, and may not be the lowest.", "eV": {"r²SCAN+rVV10": -2.26, "HSE06-D3(BJ)": -2.11, "rev-vdW-DF2": -2.1, "RPBE": -1.75}, "agreement": "The slab's 3 methods with dispersion agree on the sign, and span 0.16 eV, or 7% of r²SCAN+rVV10's value. RPBE, without dispersion, has the same sign as r²SCAN+rVV10.", "zero_point_term_to_add_eV": {"r²SCAN+rVV10": 0.12}}], "notes": ["A separate search over sites and conformers found no product of this equation alone that lies more than 0.05 eV below this path's."], "states": {"about": "All of these are r²SCAN+rVV10's, unless a key names another method. An atom's number is its place in the cell, and a bonded neighbour is any atom within about 1.3 times the sum of the covalent radii, which at a saddle can be a mere contact. Energies count from the surface before the step, with any arriving gas far away. Stiff vibrations are the harmonic ones above 1300 cm⁻¹, of the atoms around the reacting bonds alone. A slab's gap and edges are those of the whole thin slab at its k-points, surface states and underside included, so they aren't the material's own. Where a molecule has no bound empty level, its LUMO is a state of its box. The dipole is the whole cell's, and is positive where its positive end is on top. Bader's charges are from VASP's smooth valence density, in basins that critic2 found, and in tests lay up to 0.23 e from those of our DFT code (about 6% of Si's, and 10% of H's). ", "in_order": [{"state": "the surface before the step", "is": "a minimum", "bonded_neighbours_Å": {"Al131": "O141 1.77, O146 1.83, O101 1.87, O121 1.89, O126 1.98", "O147": "Al136 1.77, Al132 1.83, Al117 1.93"}, "bader_charges_e": {"Al131": 2.5, "O147": -1.65}, "gap_eV": {"r²SCAN+rVV10": 4.76, "HSE06-D3(BJ)": 5.74}, "band_edges_from_the_vacuum_eV": {"r²SCAN+rVV10": {"highest_filled": -6.57, "lowest_empty": -1.81}, "HSE06-D3(BJ)": {"highest_filled": -7.38, "lowest_empty": -1.64}}, "dipole_e_Å": -0.01}, {"state": "the arriving gas", "is": "a molecule of HF", "lengths_Å": {"F151–H152": 0.92}, "stiff_vibrations_per_cm": [4055], "bonded_neighbours_Å": {"F151": "H152 0.92", "H152": "F151 0.92"}, "bader_charges_e": {"F151": -0.77, "H152": 0.77}, "homo_lumo_gap_eV": {"r²SCAN+rVV10": 9.72, "HSE06-D3(BJ)": 10.73}}, {"state": "the path's start", "is": "no minimum, but the point from which DFT's free relaxation began, as the potential's search placed it", "energy_eV": -0.31, "lengths_Å": {"F151–H152": 0.93, "Al131–F151": 3.83, "O147–H152": 2.5}}, {"state": "the path's end", "is": "a minimum", "energy_eV": -2.26, "lengths_Å": {"F151–H152": 1.73, "Al131–F151": 3.63, "O147–H152": 0.99}, "stiff_vibrations_per_cm": [3303], "bonded_neighbours_Å": {"Al131": "O141 1.79, O146 1.83, O121 1.86, O101 1.87, O126 1.97", "O147": "H152 0.99, Al136 1.87, Al132 1.97, Al117 2.18", "F151": "Al138 1.73", "H152": "O147 0.99"}, "bader_charges_e": {"Al131": 2.5, "O147": -1.55, "F151": -0.86, "H152": 0.69, "sum over the atoms from the gas": -0.17}, "gap_eV": {"r²SCAN+rVV10": 4.71, "HSE06-D3(BJ)": 5.71}, "dipole_e_Å": -0.2, "other_bonds_since_the_reactants": "Al138–F151 formed"}]}, "structures": {"about": "Positions in Å of the reacting groups and the atoms that hold them, with the vacuum along +z. The minima and saddles are r²SCAN+rVV10's. The slab is periodic in its plane, so two bonded atoms may be printed a cell apart.", "the path's start": "O101 2.37 0.94 12.86; Al117 4.60 3.48 13.31; O121 4.72 1.79 14.08; O126 3.96 -0.71 14.08; Al131 3.08 0.99 14.60; Al132 5.51 5.50 14.60; Al136 2.43 4.25 14.59; Al138 6.62 1.99 14.60; O141 2.21 2.48 15.00; O146 1.73 -0.18 14.99; O147 4.16 4.33 15.04; F151 4.48 2.48 17.84; H152 4.20 3.13 17.24", "the path's end": "O101 2.35 0.94 12.86; Al117 4.65 3.44 13.22; O121 4.67 1.80 14.05; O126 3.96 -0.71 14.07; Al131 3.08 0.99 14.58; Al132 5.58 5.54 14.53; Al136 2.37 4.24 14.55; Al138 6.55 2.04 14.95; O141 2.21 2.49 15.00; O146 1.72 -0.17 14.99; O147 4.14 4.34 15.14; F151 5.77 2.66 16.35; H152 4.48 3.66 15.76"}, "run_times": ["search for the step's paths with the learned potential PET-MAD and D3(BJ) (152 atoms): 813 s on 16 vCPUs (Intel Xeon).", "starts for a second search with the learned potential PET-MAD and D3(BJ) (152 atoms): 395 s on 8 vCPUs (AMD EPYC).", "searches for saddles and their ends with a learned potential, and not DFT (152 atoms): 8 s on one shared H100.", "r²SCAN+rVV10 relaxation in VASP, with the learned potential PET-MAD choosing the steps, 3 runs (150 to 152 atoms): 277 to 420 s each on 32 vCPUs (AMD EPYC).", "r²SCAN+rVV10 single point in VASP, after a rough start in RPBE, 5 runs (150 to 152 atoms): 218 to 326 s each on 32 vCPUs (AMD EPYC, Intel Xeon).", "r²SCAN+rVV10 relaxation of a molecule in VASP, with the learned potential PET-MAD choosing the steps (2 atoms): 112 s on 8 vCPUs (AMD EPYC).", "r²SCAN+rVV10 single point of a molecule in VASP, after a rough start in RPBE (2 atoms): 94 s on 8 vCPUs (AMD EPYC).", "r²SCAN+rVV10 search for saddles and their ends in VASP, with the learned potential PET-MAD choosing the steps (152 atoms): 1,226 s on 32 vCPUs (AMD EPYC).", "search for the lowest product with the learned potential PET-MAD and D3(BJ) (152 atoms): 566 s on 16 vCPUs (AMD EPYC).", "rev-vdW-DF2 single point of a molecule in VASP, after a rough start in RPBE (2 atoms): 34 s on 8 vCPUs (AMD EPYC).", "RPBE single point of a molecule in VASP, after a rough start in RPBE (2 atoms): 20 s on 8 vCPUs (AMD EPYC).", "HSE06-D3(BJ) single point of a molecule in VASP, after a rough start in RPBE (2 atoms): 30 s on 8 vCPUs (AMD EPYC).", "rev-vdW-DF2 single point in VASP, after a rough start in RPBE, 2 runs (150 to 152 atoms): 195 to 254 s each on 16 vCPUs (AMD EPYC).", "RPBE single point in VASP, after a rough start in RPBE, 2 runs (150 to 152 atoms): 159 to 208 s each on 16 vCPUs (AMD EPYC).", "HSE06-D3(BJ) single point in VASP, after a rough start in RPBE, 2 runs (150 to 152 atoms): 417 to 663 s each on 32 vCPUs (AMD EPYC).", "r²SCAN+rVV10 force constants by finite differences in VASP, 2 runs (150 to 152 atoms): 4,494 to 5,064 s each on 32 vCPUs (AMD EPYC).", "r²SCAN+rVV10 force constants by finite differences in VASP (2 atoms): 263 s on 8 vCPUs (AMD EPYC)."]}